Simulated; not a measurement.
{"formula": "ZrRu3Ga2", "space_group": "P4/mmm", "property": "Mössbauer parameters", "of": {"nucleus": "99Ru"}, "method": {"name": "r²SCAN", "program": "dft", "known_error": "In our tests its isomer shifts missed 11 measured ones by 0.06 mm/s on average, of a range of 1.9."}, "notes": ["The parameters are for atoms at rest. Velocities are for the γ ray of 89.4 keV. The coupling is eQVzz, for the excited level's tabulated quadrupole moment Q of +231 mb (Stone, IAEA, INDC(NDS)-0833, 2021). A site's number counts its element's sites in the structure's order.", "The isomer shift is against Ru metal, from the density at the nucleus by a straight line that is fitted to the measured shifts of 11 sites. Four of those are complex ions, which we calculated in salts of our own choice. We haven't compared this nucleus's calculated couplings with measured ones."], "values": {"sites": {"Ru1": {"isomer_shift_mm_per_s": -0.61, "quadrupole_coupling_mm_per_s": -0.26, "Vzz_1e21_V_per_m2": -3.37, "asymmetry": 0, "Vzz_axis": "along c (towards a neighbouring Ru)"}, "Ru2": {"isomer_shift_mm_per_s": -0.36, "quadrupole_coupling_mm_per_s": -0.13, "Vzz_1e21_V_per_m2": -1.64, "asymmetry": 0, "Vzz_axis": "along c (towards a neighbouring Ru)"}}, "mean_isomer_shift_mm_per_s": -0.45}, "structure": {"cell": {"a": 3.135, "c": 9.025}, "sites": [["Zr", "1a", 0, 0, 0], ["Ru", "1d", 0.5, 0.5, 0.5], ["Ru", "2h", 0.5, 0.5, 0.1811], ["Ga", "2g", 0, 0, 0.341]], "relaxed_in": "r²SCAN", "starting_structure": "a calculated one from the Alexandria database"}, "ground_state": {"method": "r²SCAN", "program": "dft", "energy_above_hull_meV_per_atom": 78, "magnetic_order": "none"}, "notes_on_the_results": {"notes": ["By Löwdin's projections, Ru1's d orbitals hold 7.50 electrons, and dxy + dx²−y² − (dxz + dyz)/2 − dz² is 0.00, with z along the axis of Vzz; Ru2's d orbitals hold 7.48 electrons, and dxy + dx²−y² − (dxz + dyz)/2 − dz² is −0.06, with z along the axis of Vzz. These counts move charge from anions to cations, so they compare only between sites with like neighbours, and to about 0.03 electron. A positive imbalance makes Vzz more positive, but uneven p orbitals, which aren't counted, often outweigh it.", "The remaining notes are on the crystal's structure and ground state.", "The crystal lies 78 meV per atom above another structure of this formula, one built by analogy with a form of HfRu₃Ga₂, in space group P-3m1."]}, "run_times": {"this_property": ["r²SCAN single point with electric field gradients (6 atoms, 4,332 k-points): 17 s on 16 vCPUs (Intel Xeon).", "r²SCAN single point with electric field gradients (6 atoms, 1,960 k-points): 20 s on 4 vCPUs (Intel Xeon).", "r²SCAN single point (6 atoms, 968 k-points): 23 s on 4 vCPUs (Intel Xeon).", "Together these used 7.4 vCPU-minutes."]}}